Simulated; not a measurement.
{"formula": "Pd2CuSn", "space_group": "Fm-3m", "property": "Mössbauer parameters", "of": {"nucleus": "119Sn"}, "method": {"name": "r²SCAN", "program": "dft", "known_error": "In our tests its isomer shifts missed 27 measured ones by 0.12 mm/s on average, and its splittings were typically a quarter off, and too large for tin(II)."}, "notes": ["The parameters are for atoms at rest. Velocities are for the γ ray of 23.87 keV.", "The isomer shift is against CaSnO₃ or SnO₂, from the density at the nucleus by a straight line that is fitted to the measured shifts of 27 sites. How well it ranks similar crystals hasn't been tested.", "The values leave out spin–orbit coupling."], "structure": {"cell": {"a": 6.266}, "sites": [["Pd", "8c", 0.25, 0.25, 0.25], ["Cu", "4a", 0, 0, 0], ["Sn", "4b", 0.5, 0.5, 0.5]], "relaxed_in": "r²SCAN", "starting_structure": "a calculated one from the Alexandria database"}, "values": {"sites": {"Sn": {"isomer_shift_mm_per_s": 1.38, "quadrupole_splitting_mm_per_s": 0}}}, "ground_state": {"method": "r²SCAN", "program": "dft", "energy_above_hull_meV_per_atom": 11, "magnetic_order": "none"}, "notes_on_the_results": {"notes": ["By Löwdin's projections, Sn's valence shell holds 1.35 s and 2.93 p electrons. These counts move charge from anions to cations, so they compare only between sites with like neighbours, and to about 0.03 electron. In a few test crystals an s electron was worth about +3.6 mm/s of shift, and a p electron −0.4."]}, "run_times": {"this_property": ["r²SCAN single point with electric field gradients, 2 runs (4 atoms): 13 s (19×19×19 k-mesh) and 21 s (25×25×25 k-mesh) on 4 vCPUs (AMD EPYC).", "r²SCAN single point (4 atoms, 15×15×15 k-mesh): 12 s on 4 vCPUs (AMD EPYC).", "Together these used 3.1 vCPU-minutes."]}}